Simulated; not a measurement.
{"formula": "Sr2CoIn3", "space_group": "P6_3/mmc", "property": "Bader charges", "method": {"name": "r²SCAN, with Bader's analysis of the density", "program": "our DFT code", "known_error": "In our tests on over 100 crystals, our DFT code's and VASP's mean charges of an element differed by 0.01 e in the median, and by about 0.3 e at most, in perchlorates, where our DFT code's match a calculation with all the electrons."}, "notes": ["A Bader charge is not an oxidation state: in a salt it's usually smaller, and in an alloy it also counts how the atoms share the space.", "Our own script averages the atoms' charges, and gives any maximum of the density on a bond between two like atoms of a non-metal or metalloid to those atoms.", "Electrons between the atoms, as in an electride, count as an atom's unless the density has a maximum there.", "The remaining notes are on the crystal's structure and ground state.", "r²SCAN puts the magnetic metals Cr, Fe and Co too low in energy beside many of their compounds, so one that has been made can seem unstable, most of all where that element is among its competing phases.", "r²SCAN can give a metal moments that are too large, or that the real one lacks, and can choose the wrong order."], "values": {"mean_charges_e": {"Sr": 1.27, "Co": -0.44, "In": -0.7}, "mean_basin_volumes_Å3": {"Sr": 20.9, "Co": 22.4, "In": 31.1}}, "structure": {"cell": {"a": 6.262, "c": 9.276}, "sites": [["Sr", "4f", "1/3", "2/3", 0.0572], ["Co", "2a", 0, 0, 0], ["In", "6h", 0.8394, 0.6788, 0.25]], "relaxed_in": "r²SCAN", "starting_structure": "a guess, made by putting other elements into a known structure and scaling its cell"}, "ground_state": {"method": "r²SCAN", "program": "our DFT code", "energy_above_hull_meV_per_atom": 213, "magnetic_order": "antiferromagnetic"}, "run_times": {"this_property": ["Our DFT code, r²SCAN single point with Bader charges (24 atoms, 144 k-points, spin-polarised): 84 s on 16 vCPUs (AMD EPYC)."]}}